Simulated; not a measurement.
{"formula": "Sr2BiAlSe5", "space_group": "Cmc2_1", "property": "lattice thermal conductivity", "of": {"temperature_K": 600}, "method": {"name": "the phonons' Boltzmann equation with three-phonon, four-phonon and isotope scattering, and wave-like tunnelling between branches, on forces from r²SCAN+rVV10", "program": "The DFT code, phono3py 4.13 and FourPhonon 1.3, with our own scripts for the force constants", "known_error": "In our test of r²SCAN near 300 K on 7 crystals with such strongly damped phonons, it was typically a factor of 1.4 from the measured value, and mostly too low."}, "notes": ["The crystal is taken as perfectly ordered, and any mixing of its elements on one kind of site, as in a solid solution, would usually lower the conductivity, and greatly if their masses differ widely.", "The conductivity is a mean over directions, for the perfect lattice as it is at 0 K, whether or not that survives to this temperature.", "The force constants were fitted to the forces in 78 randomly displaced supercells, with Born charges found by perturbation theory with r²SCAN.", "The strongest bonds set the cubic forces' share, which says little of a loosely held atom.", "The carriers' medians are weighted by the heat that each mode carries, and that of the free path needn't be the product of the other two. These medians follow whichever modes still carry the heat, so more scattering can raise them.", "The carriers' speed along a direction is only its part that way, and the figures that name no direction are of the mean.", "Branches are counted from the lowest at each wavevector.", "The phonons' mesh has 390 wavevectors, and a listed mode's share of the heat is that of all its equivalent wavevectors together. The modes nearest Γ also stand for the longer waves that the mesh misses, so their shares, and those of the lowest frequencies, depend on the mesh. The four-phonon rates are sampled at random, so the lifetime and share of a mode that is scattered mostly that way can be far off.", "Tunnelling between branches is in the conductivity, and is left out of the shares of the heat and of the medians.", "An element's sites are numbered in the order in which the structure lists them.", "Wavevectors q are in the reciprocal axes of the conventional cell.", "The vibrations are calculated without spin–orbit coupling, which can shift them with such heavy atoms.", "The remaining notes are on the crystal's structure and ground state.", "Without spin–orbit coupling, the gap in r²SCAN+rVV10 of a compound of Pb, Bi or Po can be far wider than the real one, as it is in PbTe and Bi₂Te₃.", "With spin–orbit coupling a gap in r²SCAN+rVV10 is usually too narrow, so it needn't be nearer the real one than the gap without."], "caution": "Some of these results are doubtful; see the notes after them.", "structure": {"cell": {"a": 4.112, "b": 18.415, "c": 12.969}, "sites": [["Sr", "4a", 0, 0.1129, 0], ["Sr", "4a", 0, 0.1247, 0.3527], ["Bi", "4a", 0, 0.2046, 0.6494], ["Al", "4a", 0, 0.4468, 0.2618], ["Se", "4a", 0, 0.0301, 0.6619], ["Se", "4a", 0, 0.2869, 0.996], ["Se", "4a", 0, 0.3215, 0.3155], ["Se", "4a", 0, 0.3527, 0.6745], ["Se", "4a", 0, 0.4931, 0.9207]], "relaxed_in": "r²SCAN+rVV10", "starting_structure": "a calculated one from the Alexandria database"}, "values": {"conductivity_W_per_m_K": 0.74, "conductivity_by_axis_W_per_m_K": {"a": 1.2, "b": 0.48, "c": 0.54}, "isotopically_pure_conductivity_W_per_m_K": 0.74, "conductivity_in_100_nm_grains_W_per_m_K": 0.66, "conductivity_by_axis_within_one_100_nm_grain_W_per_m_K": {"a": 1.1, "b": 0.42, "c": 0.48}, "frequency_below_which_heat_is_carried_in_100_nm_grains_cm-1": {"50%": 39, "90%": 141}, "percent_of_heat_by_the_lowest_three_branches_in_100_nm_grains": 49, "lattice_thermal_diffusivity_mm2_per_s": 0.49, "isochoric_heat_capacity_MJ_per_m3_K": 1.5, "heat_carriers": {"median_free_path_nm": 7.0, "median_speed_km_per_s": 1.6, "median_lifetime_ps": 4.2, "percent_of_heat_capacity_that_carries_half_the_heat": 1.1}, "heat_carriers_along_the_best_direction": {"median_speed_km_per_s": 1.3, "median_lifetime_ps": 3.1, "percent_of_heat_capacity_that_carries_half_the_heat": 1.7}, "heat_carriers_along_the_worst_direction": {"median_speed_km_per_s": 1.4, "median_lifetime_ps": 7.5, "percent_of_heat_capacity_that_carries_half_the_heat": 0.15}, "frequency_below_which_heat_is_carried_cm-1": {"50%": 34, "90%": 131}, "percent_of_heat_by_frequency_cm-1": {"0 to 50": 67, "50 to 100": 17, "100 to 150": 8, "150 to 200": 2, "200 to 250": 0, "250 to 300": 2, "over 300": 4}, "percent_of_heat_by_branch": {"1": 20, "2": 21, "3": 14, "4": 9, "5": 3, "6": 2, "7 to 54": 31}, "modes_that_carry_the_most_heat": [{"branch": 2, "at": "q = (1/13, 0, 1/5)", "equivalent_wavevectors": 4, "frequency_cm-1": 16, "speed_km_per_s": 2.0, "lifetime_ps": 30, "percent_of_heat": 3.4}, {"branch": 2, "at": "q = (1/13, 1/3, 1/5)", "equivalent_wavevectors": 8, "frequency_cm-1": 21, "speed_km_per_s": 1.9, "lifetime_ps": 14, "percent_of_heat": 2.5}, {"branch": 3, "at": "q = (0, 0, 1/5)", "equivalent_wavevectors": 2, "frequency_cm-1": 17, "speed_km_per_s": 3.2, "lifetime_ps": 18, "percent_of_heat": 2.5}, {"branch": 3, "at": "q = (1/13, 0, 0)", "equivalent_wavevectors": 2, "frequency_cm-1": 26, "speed_km_per_s": 3.8, "lifetime_ps": 9.5, "percent_of_heat": 2.4}, {"branch": 3, "at": "q = (0, 1/3, 0)", "equivalent_wavevectors": 2, "frequency_cm-1": 19, "speed_km_per_s": 3.0, "lifetime_ps": 15, "percent_of_heat": 2.3}, {"branch": 1, "at": "q = (1/13, 0, 0)", "equivalent_wavevectors": 2, "frequency_cm-1": 13, "speed_km_per_s": 2.1, "lifetime_ps": 28, "percent_of_heat": 2.2}, {"branch": 2, "at": "q = (0, 1/3, 0)", "equivalent_wavevectors": 2, "frequency_cm-1": 13, "speed_km_per_s": 2.1, "lifetime_ps": 30, "percent_of_heat": 2.2}, {"branch": 4, "at": "q = (1/13, 1/3, 0)", "equivalent_wavevectors": 4, "frequency_cm-1": 33, "speed_km_per_s": 3.3, "lifetime_ps": 6.0, "percent_of_heat": 1.8}], "heat_capacity_weighted_anharmonic_linewidth_percent_of_frequency": 4.6, "cubic_forces_at_classical_thermal_displacements_percent_of_harmonic": 28, "four_phonon_percent_of_heat_carrying_phonons_scattering": 18, "tunnelling_percent_of_conductivity": 29}, "ground_state": {"method": "r²SCAN+rVV10", "program": "dft", "energy_above_hull_meV_per_atom": 3, "magnetic_order": "none"}, "notes_on_the_results": {"notes": ["The conductivity would be 18% higher without four-phonon scattering, and 1% lower in the relaxation-time approximation.", "Our own correction for the longest sound waves, which phono3py's mesh samples poorly, gives 10% of the conductivity.", "The grains' walls are taken to scatter every phonon. The conductivity in grains includes 0.21 W/(m K) of tunnelling, which was calculated again with the walls' scattering added to the modes' widths. The values by axis within one grain include tunnelling.", "Tunnelling isn't calculated again for the mean values without four-phonon scattering and with one isotope of each element, but is held at 0.21 W/(m K).", "By the fitted force constants, the lowest optical mode at Γ is 26 cm⁻¹, with 62% of its kinetic energy on Se (35% on Se1 and 12% on Se4) and 28% on Bi; and the lowest mode of the waves that double the cell, at q = (0, 0, 1/2), is 22 cm⁻¹, moving the atoms mostly along b, with 51% of its kinetic energy on Se (15% on Se1 and 12% on Se4), 29% on Bi and 17% on Sr. Under 40 cm⁻¹ the fit can be off by tens of cm⁻¹, and can hide a weak instability. A mode can be low because its atoms are heavy, so these shares needn't show which atom is held most loosely.", "At 600 K its phonons are strongly damped. Heat then also shifts their frequencies, which is left out, and can change the value by a third or more.", "A separate calculation of its harmonic spectrum, by frozen waves, found no imaginary mode at its own wavevectors."]}, "run_times": {"this_property": ["Drawing of randomly displaced supercells: 1 s on 4 vCPUs (AMD EPYC).", "r²SCAN+rVV10 single point, 82 runs: from 10 s (72 atoms, 4 k-points) to 1.8 min (90 atoms, 2×2×2 k-mesh) on 16 vCPUs, summing to 38 min.", "r²SCAN DFPT permittivity and Born charges with their ground state (18 atoms, 40 k-points, further k-points of its own for the field's response): 52 s on 16 vCPUs (AMD EPYC).", "phono3py and FourPhonon, phonon Boltzmann transport with three-phonon scattering and randomly sampled four-phonon processes, after a fit of force constants to given forces (18 atoms, 390 three-phonon q-points): 4.9 min on 16 vCPUs (AMD EPYC).", "Together these used 12 vCPU-hours."]}}